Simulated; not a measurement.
{"material": "amorphous Ti₄₄Hf₃₂Y₂₄ oxide", "nominal_atomic_percent": {"Hf": 11.11, "O": 65.28, "Ti": 15.28, "Y": 8.33}, "how_its_cells_were_made": "The learned potential PET-MAD-S 1.6 cooled 6 melts of about 98 atoms (starting temperature 4200 to 4400 K) at 92 to 97 K/ps, with its pressure corrected to DFT's, to 45% of their starting temperature, and then to 300 K in a few ps. VASP, in r²SCAN+rVV10 without spin, then relaxed each glass's atoms and volume at 0 K. Springs kept the hot anions from pairing. So fast a quench leaves more disorder than a real glass has, and the composition may really crystallise or unmix.", "cells": 6, "density": {"method": "The volume that VASP's r²SCAN+rVV10 gave after the learned potential's quench.", "known_error": "It was 4% from the measured density (root mean square) in 45 oxide glasses and dense films.", "g_per_cm3": 6.17}, "thermal_conductivity": {"method": "Calculated by the harmonic theory of Allen and Feldman, in r²SCAN+rVV10 without spin, by our plane-wave PAW DFT code. That relaxed each cell's atoms again at its volume, to 0.003 eV/Å, and found its force constants by perturbation theory, at 500 eV and Γ. They were interpolated to 4×4×4 wavevectors, with the long-ranged forces of the Born charges. A mode's diffusivity sums its couplings to the others by the heat flux, and we gave that sum's delta function a Gaussian's standard deviation of 1.2 meV, which is four spacings of the lower half of the modes. The modes have Bose–Einstein statistics, and the structure is frozen at every temperature. Anharmonicity, the long free paths of sound waves, any electrons' heat and a film's interfaces are left out.", "known_error": "It usually reads low, and it failed its check on films. For about 55 bulk oxide glasses at room temperature, it gave a median 0.8 of the measured value, and 0.65 to 1.1 for eight in ten. About a quarter of those were measured as diffusivities, which we multiplied by our own heat capacities. For 19 oxide and nitride films the median was 0.8 too, but that range was 0.5 to 1.6, and it predicted the changes between one laboratory's films no better than assuming none. In–Zn and In–Ga–Zn oxides read 0.45 to 0.75, and no oxide of Hf or Zr could be checked. Other temperatures are nearly unchecked, and the cold values can be much lower still, as Si₃N₄'s was at 100 K.", "numerical_tests": "In tests on three to fourteen oxide cells each, other k-points, a higher cutoff or HSE06 moved the value at 300 K by under 2%. Twice the atoms moved Al₂O₃'s by 2%, and SiO₂'s by −1 ± 8%. VASP's force constants, with our own sum, agreed within 3% in two cells.", "cautions": ["Some of these results are doubtful; see the notes after them."], "at_300_k_w_per_m_k": 0.92, "its_standard_error_over_the_cells": 0.02, "by_cell_at_300_k_w_per_m_k": {"1": 0.914, "2": 1.01, "3": 0.894, "4": 0.926, "5": 0.898, "6": 0.885}, "thermal_diffusivity_at_300_k_mm2_per_s": 0.36, "by_temperature_w_per_m_k": {"100 K": 0.427, "150 K": 0.611, "200 K": 0.749, "250 K": 0.848, "300 K": 0.92, "400 K": 1.01, "500 K": 1.06, "600 K": 1.09}, "notes_on_the_results": {"cautions": ["In cell 2, some interpolated modes away from Γ are imaginary, and are left out."]}}, "minimum_thermal_conductivity": {"method": "Cahill and Pohl's formula, for comparison, with the speeds of sound from Voigt's averages of VASP's r²SCAN+rVV10 elastic constants. For those a learned potential proposed how the ions follow a strain.", "known_error": "For about 75 oxides and nitrides, the value at 300 K was a median 1.0 times the measured one, and 0.7 to 1.6 for eight in ten. Such cells' Young's moduli average about a fifth under the measured ones, so the speeds are probably a tenth low.", "longitudinal_and_transverse_speeds_km_per_s": [5.4, 2.8], "at_300_k_w_per_m_k": 1.0, "at_high_temperature_w_per_m_k": 1.2}, "thermodynamics": {"method": "Our harmonic sums over the same r²SCAN+rVV10 modes of our DFT code, at constant volume.", "known_error": "They weren't checked against measurements. They leave out anharmonicity, expansion, the glass transition and the configurational entropy.", "heat_capacity_j_per_g_k": {"100 K": 0.163, "150 K": 0.253, "200 K": 0.323, "250 K": 0.376, "300 K": 0.415, "400 K": 0.464, "500 K": 0.492, "600 K": 0.509}, "vibrational_entropy_at_300_k_j_per_k_and_mole_of_atoms": 19.0, "zero_point_energy_mev_per_atom": 69.7}, "vibrations": {"method": "Our sums over the same harmonic r²SCAN+rVV10 modes and Allen–Feldman diffusivities of our DFT code, with the cells pooled. A participation ratio is 1 where all atoms share a mode's energy equally.", "known_error": "They weren't checked against measurements. In four cells of various glasses, VASP's wavenumbers agreed within about 5 cm⁻¹ (root mean square). So small a cell describes the lowest band poorly, and overstates a localised mode's participation ratio.", "columns": ["per cent of the modes", "their mean diffusivity in mm²/s", "per cent of the conductivity at 300 K", "their mean participation ratio at Γ", "per cent of the infrared intensity at Γ, by the Born charges of every cell"], "by_wavenumber_per_cm": {"0 to 50": [1.4, 0.983, 5.1, 0.15, 0.2], "50 to 100": [6.3, 0.512, 11.9, 0.21, 0.8], "100 to 150": [8.8, 0.412, 13.0, 0.27, 2.0], "150 to 200": [8.7, 0.384, 11.7, 0.37, 3.9], "200 to 250": [8.4, 0.345, 9.8, 0.43, 6.6], "250 to 300": [8.4, 0.331, 8.9, 0.43, 9.4], "300 to 350": [7.9, 0.324, 7.8, 0.43, 10.2], "350 to 400": [7.7, 0.319, 7.0, 0.4, 9.9], "400 to 450": [7.2, 0.309, 5.9, 0.38, 11.1], "450 to 500": [7.0, 0.283, 4.8, 0.35, 10.1], "500 to 550": [6.2, 0.274, 3.8, 0.32, 8.6], "550 to 600": [5.2, 0.296, 3.1, 0.29, 7.8], "600 to 650": [4.4, 0.306, 2.5, 0.3, 7.4], "650 to 700": [3.2, 0.312, 1.6, 0.29, 5.0], "700 to 750": [3.0, 0.294, 1.3, 0.29, 2.5], "750 to 800": [3.1, 0.262, 1.1, 0.22, 2.2], "800 to 850": [2.2, 0.212, 0.6, 0.14, 1.4], "850 to 900": [0.9, 0.127, 0.1, 0.07, 0.9]}}, "dielectric_response": {"method": "Perturbation theory in r²SCAN+rVV10 by our DFT code, on a shifted 2×2×2 mesh, with the ions' part from the harmonic modes at Γ. One soft mode can dominate that part in a cell, so these are medians over every cell.", "known_error": "These weren't themselves checked against measurements. In 356 oxide cells both constants were a median 2% above those of a method in VASP, whose static constant erred by about 25% against measured oxides. That one was 1.6 to 1.8 times too high for five of nine films with much La or Zr, and only 0.4 to 0.6 of the four highest measured constants, those of Nb₂O₅, SrTa₂O₆, LaLuO₃ and a bismuth borate.", "electronic_dielectric_constant": 4.67, "static_dielectric_constant": 22.2, "mean_born_charges_e": {"Hf": 5.14, "O": -2.5, "Ti": 4.73, "Y": 4.07}}, "run_times": ["r²SCAN+rVV10 relaxation, perturbation theory with a field and Allen–Feldman sums in our DFT code, 6 runs (98 atoms): 487 to 654 s each on 16 vCPUs (AMD EPYC)."]}